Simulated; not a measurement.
{"formula": "CaTa2O(P4O13)(P2O7)", "space_group": "C2/m", "property": "point defect", "of": {"defect": "Cl on O's site", "site": ["O", "4i", 0.2779, 0, 0.4601]}, "method": {"name": "HSE06 supercell at one k-point, with the atoms held where r²SCAN left them after a search in PBEsol, and corrected for its size", "program": "VASP 6.6.1, with our DFT code for the band gap and the permittivities, and pydefect 0.10.1 for the correction"}, "notes": ["Charges from +1 to −1 were calculated, in a supercell of 120 atoms whose images lie 10.6 Å apart. There, at one mean-value k-point, away from Γ, VASP relaxed eleven defect structures with PBEsol, and then, with r²SCAN, the best at each charge that the defect held. A relaxation stops, often at its first step in the second functional, once it is predicted to gain under 4 meV more in the first or 8 meV in the second, and that gain is counted. One that runs out of steps may have up to 50 meV left. The size correction (after Kumagai and Oba) uses a static permittivity of 6.7 to 7.9 by axis. Of three sites it is on the one that is lowest at a charge of +1, by 1.92 and 1.92 eV in PBEsol. Its other charges were started only there, and on another site its levels may differ. Of the 13 sites that O has, only three were calculated.", "Only the nearest neighbours are listed, so longer bonds may be left out.", "In such a compound of Ta, HSE06's gap may be too wide as well as too narrow, and the levels' depths err with it.", "The remaining notes are on the crystal's structure and ground state.", "In a wide-gap oxide of Ti, V, Nb, Ta, Mo or W, the gap in r²SCAN is typically 0 to 15% below the measured edge of absorption, by our tests."], "caution": "Some of these results are doubtful; see the notes after them.", "values": {"host_band_gap_eV": 4.82, "stable_charges": [1, 0], "further_charges_may_be_stable": true, "transition_levels": [{"charges": "+1/0", "above_valence_band_eV": null, "below_conduction_band_eV": null}]}, "structure": {"cell": {"a": 13.312, "b": 10.642, "c": 12.413, "beta": 96.08}, "sites": [["Ca", "4i", 0.2248, 0, 0.6334], ["Ta", "4g", 0, 0.2444, 0], ["Ta", "4i", 0.2867, 0, 0.3209], ["P", "4i", 0.1403, 0, 0.9088], ["P", "4i", 0.3434, 0, 0.043], ["P", "8j", 0.0597, 0.2644, 0.6027], ["P", "8j", 0.1108, 0.2399, 0.267], ["O", "4h", 0, 0.3321, 0.5], ["O", "4i", 0.1265, 0, 0.7896], ["O", "4i", 0.2595, 0, 0.9428], ["O", "4i", 0.2779, 0, 0.4601], ["O", "4i", 0.2974, 0, 0.1463], ["O", "8j", 0.0245, 0.1956, 0.3385], ["O", "8j", 0.0573, 0.2386, 0.1497], ["O", "8j", 0.0943, 0.3815, 0.9722], ["O", "8j", 0.0988, 0.1161, 0.9647], ["O", "8j", 0.1014, 0.3701, 0.6764], ["O", "8j", 0.1306, 0.1702, 0.5689], ["O", "8j", 0.1518, 0.364, 0.2991], ["O", "8j", 0.185, 0.1312, 0.2774]], "relaxed_in": "r²SCAN", "starting_structure": "a guess, made by putting other elements into another crystal's structure, and relaxing or resizing it with learned potentials"}, "ground_state": {"method": "r²SCAN", "program": "our DFT code", "energy_above_hull_meV_per_atom": 0, "magnetic_order": "none"}, "notes_on_the_results": {"notes": ["VASP then ran HSE06 on two of the defect's structures and on the perfect cell, with the atoms held. Those are the states that were stable in r²SCAN or might become so, and the hybrid hasn't tested any other charge. The valence-band top is the perfect cell's highest level, moved by r²SCAN's step from its k-point to the true top, and the gap of 4.8 eV is HSE06's by our DFT code. These values leave out spin–orbit coupling, which narrows the ground state's gap by 0.04 eV.", "As the Fermi level rises through the gap, the defect's charge goes from +1 to 0. (+1/0) isn't settled: at a charge of 0, the study in r²SCAN, with self-interaction taken out, traps its electron, and the hybrid binds it less than that study does, and by under 0.6 eV if at all, on a structure from that study. It isn't known whether the defect can turn negative.", "Counting from the valence-band top, the study from r²SCAN's energies, in the same gap, has (+1/0) at 3.64 eV. That study's energy at a charge of 0 isn't plain r²SCAN's, whose self-interaction tends to spread a carrier. The trapped electron's energy is taken from its orbital, as calculated in the same structure without that carrier.", "At a charge of +1, it has 1 Ta at 2.33 Å and 1 Ca at 2.67 Å, where O had 1 Ta at 1.74 Å and 1 Ca at 2.33 Å, and lies 0.4 Å off the site.", "At a charge of +1, HSE06 leaves a force of 0.7 eV/Å, net of any in the perfect cell, on an atom, so that state might gain up to some tenths of an eV by relaxing. With self-interaction taken out, the study in r²SCAN traps an electron 1.18 eV from the conduction-band bottom, at a charge of 0. Methods can differ by half an eV or more on such a carrier, even on one structure.", "At a charge of −1 the extra electrons spread widely from each of the search's usual starting structures that settled in PBEsol, whose conduction band lies too low. So three distorted starting structures were relaxed again at a k-point where that band lies 0.33 eV higher. None gave a settled structure with those electrons localised in the gap. A DX centre isn't ruled out.", "These further numbers aren't settled. A state at a charge of 0 isn't counted, since a carrier is bound less than in r²SCAN with its self-interaction taken out. If it is counted, then by HSE06's own states, at +1 and 0, (+1/0) lies 0.49 eV below the conduction-band bottom.", "No starting structure put a second electron into the first one's distortion, so a state with two may lie lower than any here, which would deepen its level or add one."], "on_the_method": {"known_error": "Twenty donors' levels were 0.13 eV from measured ones on average, but the eight deeper than 0.1 eV were 0.3 off and the worst 1.2."}}, "run_times": {"this_property": ["Our DFT code, r²SCAN single point (60 atoms, 16 k-points): 8 s on 16 vCPUs (AMD EPYC).", "Our DFT code, HSE06 single point with band energies (60 atoms, 9 k-points, bands at 1 k-point): 4.2 min on 32 vCPUs (Intel Xeon).", "Our DFT code, r²SCAN single point with band energies (60 atoms, 30 k-points, bands at 4 k-points): 17 s on 16 vCPUs (AMD EPYC).", "Our DFT code, r²SCAN DFPT Γ-point phonons, permittivity and Born charges with their ground state (60 atoms, 16 k-points, further k-points of its own for the field's response): 7.6 min on 16 vCPUs (Intel Xeon).", "pydefect, finite-size charge corrections, 14 runs: 2 to 4 s each on 4 vCPUs, summing to 34 s.", "Its runs, timed or not, include those on the perfect crystal, and the semilocal search for the defect's structures."]}}